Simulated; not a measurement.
{"formula": "YSc3Au4", "space_group": "R-3m", "property": "Mössbauer parameters", "of": {"nucleus": "197Au"}, "method": {"name": "r²SCAN", "program": "dft", "known_error": "Those of linear gold(I) were 11 to 38% too small, and those of square-planar gold(III) up to 1.9 mm/s off, most of all where the measured one is near zero."}, "notes": ["Spin–orbit coupling is left out, which can move the gradients at and beside Au. In our tests it moved some heavy elements' by next to nothing, and Bi's in Bi₂Se₃ by over half.", "The line was fitted to shifts from −1.47 to +2.45 mm/s, so one outside that range may be further off."], "caution": "Some of these results are doubtful; see the notes after them.", "structure": {"cell": {"a": 4.808, "c": 24.47}, "sites": [["Y", "3a", 0, 0, 0], ["Sc", "3b", 0, 0, 0.5], ["Sc", "6c", 0, 0, 0.2469], ["Au", "6c", 0, 0, 0.1265], ["Au", "6c", 0, 0, 0.3856]], "relaxed_in": "r²SCAN", "starting_structure": "a calculated one from the Alexandria database"}, "values": {"sites": {"Au1": {"isomer_shift_mm_per_s": null, "quadrupole_splitting_mm_per_s": 0.01, "Vzz_1e21_V_per_m2": 0.085, "asymmetry": 0, "Vzz_axis": "along c (along its bonds to Sc and Y)"}, "Au2": {"isomer_shift_mm_per_s": null, "quadrupole_splitting_mm_per_s": 0.12, "Vzz_1e21_V_per_m2": 1.11, "asymmetry": 0, "Vzz_axis": "along c (towards a neighbouring Sc)"}}}, "ground_state": {"method": "r²SCAN", "program": "dft", "energy_above_hull_meV_per_atom": 24, "magnetic_order": "none"}, "notes_on_the_results": {"notes": ["The parameters are for atoms at rest. Velocities are for the γ ray of 77.3 keV. The splitting has the sign of eQVzz, for the ground level's tabulated quadrupole moment Q of +547 mb (Stone, IAEA, INDC(NDS)-0833, 2021). A site's number counts its element's sites in the structure's order.", "At Au1 the isomer shift comes out as +5.34 mm/s.", "At Au2 the isomer shift comes out as +6.25 mm/s.", "At Au2, a coarser mesh of k-points changes the quadrupole splitting by 0.02 mm/s.", "By Löwdin's projections in the DFT code, Au1's d orbitals hold 9.60 electrons, and dxy + dx²−y² − (dxz + dyz)/2 − dz² is 0.00, with z along the axis of Vzz; Au2's d orbitals hold 9.59 electrons, and dxy + dx²−y² − (dxz + dyz)/2 − dz² is −0.01, with z along the axis of Vzz. These counts move charge from anions to cations, so they compare only between sites with like neighbours, and to about 0.03 electron. A positive imbalance makes Vzz more positive, but uneven p orbitals, which aren't counted, often outweigh it.", "The isomer shift is against a source in Pt, from the density at the nucleus by a straight line that is fitted to the measured shifts of 12 sites. It misses those by nearly a fifth of their range, so the shift isn't given as a value."]}, "run_times": {"this_property": ["r²SCAN single point with electric field gradients (8 atoms, 2,916 k-points): 1.8 min on 4 vCPUs (Intel Xeon).", "r²SCAN single point with electric field gradients on a coarser k-mesh as a check (8 atoms, 1,323 k-points): 34 s on 4 vCPUs (Intel Xeon).", "r²SCAN single point (8 atoms, 500 k-points): 20 s on 4 vCPUs (AMD EPYC).", "Together these used 11 vCPU-minutes."]}}